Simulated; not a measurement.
{"formula": "Ba3Ag4Ga2", "space_group": "C2/m", "property": "relaxed structure and formation energy", "method": {"name": "r²SCAN", "program": "dft", "known_error": "On alloys and other crystals with few anions or none in our tests, it missed measured formation enthalpies by 0.05 eV per atom and volumes by 1.5% on average. Its competing phases and elements may have used any of our builds. Put on one zero, their energies agreed within 0.13 meV per atom in nine of ten, but about one magnetic run in fifty ended in another state."}, "notes": ["A learned potential took the relaxation's first steps, and DFT finished it. No distortion of lower symmetry was looked for, except any that an order of spins or orbitals brings, so the crystal may be unstable against one.", "The hull is built from a list of measured and predicted phases of these elements, in the same method. Most of those were relaxed by a learned potential and then loosely by DFT, which in a few left the potential's cell as it was.", "In our tests the cohesive energies of 22 transition metals missed by 0.4 eV per atom on average, and a compound carries its elements' errors in proportion.", "The states at the Fermi level are averaged over about 0.1 eV.", "A label such as Ba1 counts that element's sites, in the structure's order.", "The formation energy is relative to bcc Ba, fcc Ag and α-Ga.", "Our list of phases has no other structure of this formula, so none was compared."], "caution": "Some of these results are doubtful; see the notes after them.", "values": {"formation_energy_eV_per_atom": -0.315, "energy_above_hull_meV_per_atom": 72, "cohesive_energy_eV_per_atom": 2.9, "band_gap_eV": 0.0, "states_at_fermi_level_per_eV_per_atom": 0.65, "unenhanced_sommerfeld_coefficient_mJ_per_K2_per_mol_of_atoms": 1.53, "density_g_per_cm3": 6.1, "volume_Å3_per_atom": 29.72, "magnetic_order": "ferromagnetic", "kind_of_order_is_decided_in_this_method": false, "net_moment_μB_per_formula_unit": 1.09, "dimensions_of_bonding": 3, "is_polar": false, "nearest_neighbours_Å": {"Ag–Ga": 2.65, "Ba–Ag": 3.46}, "neighbours": {"Ba1": "8 Ag (2 at 3.52, 4 at 3.53 and 2 at 3.64 Å) and 4 Ga at 3.60 Å", "Ba2": "8 Ag at 3.46 to 3.66 Å and 4 Ga (1 at 3.49, 1 at 3.54 and 2 at 3.60 Å)", "Ag1": "2 Ga at 2.65 Å, 1 Ag at 2.82 Å and 6 Ba at 3.46 to 3.64 Å", "Ag2": "1 Ga at 2.67 Å, 2 Ag at 2.84 Å and 6 Ba at 3.53 to 3.66 Å", "Ga": "3 Ag (2 at 2.65 and 1 at 2.67 Å) and 6 Ba (1 at 3.49, 1 at 3.54 and 4 at 3.60 Å)"}, "lowest_mixture_of_other_formulas": [{"formula": "BaAg2", "space_group": "P6/mmm", "share_of_atoms": 0.667, "formation_energy_eV_per_atom": -0.291, "structure_is_from": "the Materials Project"}, {"formula": "BaGa2", "space_group": "P6/mmm", "share_of_atoms": 0.333, "formation_energy_eV_per_atom": -0.577, "structure_is_from": "the Materials Project"}], "energy_above_that_mixture_meV_per_atom": 72}, "structure": {"cell": {"a": 12.277, "b": 4.734, "c": 9.369, "beta": 100.77}, "sites": [["Ba", "2a", 0, 0, 0], ["Ba", "4i", 0.3298, 0, 0.333], ["Ag", "4i", 0.0571, 0, 0.3825], ["Ag", "4i", 0.2834, 0, 0.9358], ["Ga", "4i", 0.3955, 0, 0.7176]], "relaxed_in": "r²SCAN", "before_relaxation": {"source": "a calculated one from the Alexandria database", "space_group": "C2/m", "cell": {"a": 12.356, "b": 4.807, "c": 9.407, "beta": 103.38}, "sites": [["Ba", "2a", 0, 0, 0], ["Ba", "4i", 0.3359, 0, 0.3304], ["Ag", "4i", 0.0634, 0, 0.3865], ["Ag", "4i", 0.2839, 0, 0.9365], ["Ga", "4i", 0.3879, 0, 0.7135]]}}, "notes_on_the_results": {"notes": ["The BaAg₂ in the mixture lies 7 meV per atom below a measured form, which is in space group Imma (COD 2009180).", "The magnetic order is undecided, since a rougher run with opposed spins, which are slight within the atomic spheres, ended near or below parallel spins and wasn't followed up. DFT often gives a metal weak moments that the real one lacks, so this one's may not be real."]}, "run_times": {"relaxation_and_ground_state": ["The learned potential PET-MAD, first guess at the structure, which DFT may not use (9 atoms): 14 s on 4 vCPUs (AMD EPYC).", "r²SCAN single point, 2 runs (9 atoms): 11 s (144 k-points, light settings) and 16 s (50 k-points, spin-polarised) on 4 vCPUs (AMD EPYC).", "r²SCAN single point, 10 runs: from 9 s (9 atoms, 144 k-points, spin-polarised, light settings) to 34 s (18 atoms, 96 k-points, spin-polarised, light settings) on 16 vCPUs (AMD EPYC), summing to 3.2 min.", "r²SCAN relaxation, 2 runs (9 atoms, 162 k-points, 5 steps): 13 s and 26 s (spin-polarised) on 16 vCPUs (AMD EPYC).", "r²SCAN single point with band energies (9 atoms, 384 k-points, bands at 234 k-points, spin-polarised): 52 s on 16 vCPUs (AMD EPYC).", "Together these used 78 vCPU-minutes."]}}